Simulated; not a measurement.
{"property": "binding of a point defect to a dislocation", "host": "Si", "host_structure": "diamond-cubic", "dislocation": "perfect 60° dislocation", "burgers_vector": "1/2⟨110⟩, 3.85 Å long", "line": "⟨110⟩", "glide_plane": "{111}", "form": "glide set, with a 5/7 ring and its core atoms paired along the line (rings as seen along the line)", "defect": "interstitial Al", "series": ["Interstitials at the perfect 60° dislocation (glide set) in Si, by defect", "Interstitial Al at the dislocations of Si, by dislocation", "Interstitial Al at the perfect 60° dislocation (glide set) in diamond-cubic elements, by host"], "definition": "The defect's energy in the perfect crystal less that at its best place found at the core, each over the same cell without it, so that a positive value means attraction. The defect is defined by the atoms added and removed, and may take any shape. The main value has the Fermi level at the middle of each method's own gap, and on each side the charge that HSE06 makes stable there, among those found. The cores' own bands keep their filling.", "cell": "A periodic cell of 576 atoms, 15.4 Å long along the line, has two straight dislocations of opposite sign. Each lies 18 Å from the nearest other, and the cell was strained to cancel its mean stress, except along the line. They were begun undissociated, and the cell is too small for widely split partials. One dislocation takes the defect.", "method": "Plane-wave PAW DFT in our DFT code, at 0 K, with no vibrations or spin–orbit coupling. Every run has a cutoff of 330 eV (the middle of its fade, and below the program's default for many elements) and Gaussian smearing of 0.01 eV. r²SCAN relaxed the structures, at its own lattice. The values in HSE06 and a dielectric-dependent r²SCAN hybrid (8.5% exact exchange, which is 1/ε∞ in r²SCAN) are single points on those. Each supercell's energy follows our DFT code's search for lower electronic states, magnetic ones included. The reference is a perfect supercell of 576 atoms with the same length along the line. Forces are under 0.02 eV/Å, at the k-point (¼, ¼, ¼). Charged cells have Kumagai and Oba's correction, with r²SCAN's static permittivity (a mean of 11.7), and the two cells are aligned by the potential at the atoms farthest from the cores. A charge counts only where our own test finds its carriers bound to the defect, and not spread through the cell or along a core. A carrier that only a hybrid's own relaxation would trap is missed.", "search": "At the core the learned potential PET-MAD made 96 relaxations, from unlike hollows and other places and from random leaps. At each charge of the main search another learned potential relaxed 76 starts. In 80 more in all, the interstitial had changed places with a near atom. DFT relaxed 12 structures: the lowest of those, and at other charges its own lowest. The perfect crystal was searched likewise, with 13 in DFT.", "known_errors": "This kind of calculation missed its small check against measurements. In Si, r²SCAN binds neutral O 44% and neutral B 90% more strongly than measured, and neutral Au 53% more weakly, though measurements average over sites. A weaker check of sites, mostly against images of nitride alloys, passed with 9 of 10: in eight cases in GaN, AlN and diamond (four from one experiment) r²SCAN puts the solute on the observed side of the core, as its size alone would, and in GaN it picks the dislocation that gathers more Al, but not the one that gathers more Mg. Binding energies in other hosts, and the charge levels, are unchecked. In 15 repeats, a cell with 1.8 times the atoms changed r²SCAN's binding by 0.025 eV (3%) on average, and by up to 0.08 eV (20%) for a charged dopant in GaAs. In 5, a longer line changed it by 0.016 eV (1%) on average. In 29 random cases, two searches from different seeds, one twice as wide and neither with exchanges of atoms, gave main values within 0.05 eV in 25. For a vacancy and an interstitial in SiC they differed by 0.6 and 0.7 eV (19 and 66%). In 6 cases the energy at some charge differed by over 0.1 eV, so the other charges and the levels are less sure. On 67 bindings in 14 semiconductors, r²SCAN in VASP differed by 0.024 eV (2%) on average, and at most by 0.18 eV (43%), for Cu in InP. That leaves out five in which VASP ended in another spin state, and those in which it gave no value. In 58 tests of r²SCAN, PBEsol and RPBE on small cells, these settings gave forces within 0.5% of those at 600 eV with the default cores.", "doubts": ["Some of these results are doubtful; see the notes after them."], "charge": {"at_the_core": 1, "in_the_perfect_crystal": 1}, "binding_energy_eV": {"r²SCAN": 1.38, "HSE06": 1.53, "dielectric-dependent r²SCAN hybrid": 1.43}, "agreement": "All find attraction. They span 0.15 eV, or 10% of their mean size.", "by_charge": {"+3": {"r²SCAN at the core": "leaves holes in a band", "r²SCAN in the perfect crystal": "leaves holes in a band"}, "+2": {"r²SCAN at the core": "not calculated", "r²SCAN in the perfect crystal": "10 Si at 2.48–2.77 Å, 1.0 μB"}, "+1": {"r²SCAN at the core": "11 Si at 2.74–3.38 Å, 0.0 μB", "r²SCAN in the perfect crystal": "10 Si at 2.48–2.77 Å, 0.0 μB", "binding_eV": {"r²SCAN": 1.38, "HSE06": 1.53}}, "0": {"r²SCAN at the core": "8 Si at 2.68–3.31 Å, 1.0 μB, but not stable while the clean core is neutral, so the core itself may hold these carriers", "r²SCAN in the perfect crystal": "7 Si at 2.37–2.84 Å, 1.0 μB, and metastable, as freeing carriers to a band gains 0.63 eV"}, "−1": {"r²SCAN at the core": "leaves electrons in a band", "r²SCAN in the perfect crystal": "7 Si at 2.39–2.76 Å, 0.0 μB, and metastable, as freeing carriers to a band gains 0.60 eV"}}, "charge_levels": {"about": "Transitions between the charges that count, in eV above the perfect crystal's valence edge, so with no shallow, hydrogen-like ones. HSE06 has only the charges that r²SCAN makes stable in or near its gap, at the core or in the crystal. The core's are given only within the window in which the clean core stays neutral, as judged by the clean array's bands and by opening a bond to trap two carriers.", "r²SCAN": {"crystal's_gap": 0.77, "in_the_perfect_crystal": "none found", "window": [0.21, 0.34], "at_the_core": "none found", "binding_eV_with_the_Fermi_level_at_the_window's_ends": [1.38, 1.38]}, "HSE06": {"crystal's_gap": 1.15, "in_the_perfect_crystal": {"+2/+1": 0.22}, "window": [0.23, 0.73], "at_the_core": "none found", "binding_eV_with_the_Fermi_level_at_the_window's_ends": [1.53, 1.53]}}, "by_place": {"about": "r²SCAN's binding at each unlike place that it relaxed, with the charge +1 there and in the perfect crystal.", "columns": ["x from the core's middle (Å)", "y", "the clean site's volume (% over the crystal's)", "nearest atoms", "binding (eV)"], "rows": [[-0.4, -0.8, 6.4, "11 Si at 2.74–3.38 Å", 1.38], [-0.6, 0.2, 3.5, "8 Si at 2.70–3.28 Å", 1.33], [-0.7, 0.6, -0.4, "7 Si at 2.38–2.95 Å", 1.26], [-0.4, 0.4, 0.7, "5 Si at 2.40–2.78 Å", 0.9]]}, "structures_in_r²SCAN": {"about": "Of the main states. Atoms are given in Å from the guest, with z along the line, and at the core y normal to {111}. The crystal's nearest neighbours are 2.36 Å apart. An interstitial's clean site is the six nearest atoms of the clean cell. A Löwdin charge depends on its basis, and suits only a comparison of the two places.", "clean_core": {"period_ang": 7.7, "in_7.70_ang_of_line": {"rings_of_3_4_5_or_7_atoms": {"5": 5, "7": 6}, "atoms_without_their_four_usual_neighbours": {}}, "shortest_and_longest_bonds_ang": {"Si–Si": [2.28, 2.54]}, "least_and_greatest_bond_angle_deg": [91, 138]}, "at_the_core": {"ang_from_the_core's_middle": 0.9, "side": "away from the extra half-plane (stretched)", "clean_site's_Voronoi_volume_percent_over_the_crystal's": 6.4, "electron's_potential_energy_at_the_clean_site_over_the_far_atoms'_eV": -0.15, "nearest_atoms": "11 Si at 2.74–3.38 Å", "host_atoms_that_moved_over_0.3_bonds": 0, "Lowdin_charge_e": 0.26, "moment_added_to_the_cell_muB": 0.0, "charge_correction_eV": 0.06, "atoms": ["Al 0.00 0.00 0.00", "Si 1.98 1.16 -1.49", "Si -1.98 0.11 1.96", "Si -2.00 0.14 -1.98", "Si -0.11 -2.89 0.24", "Si -0.11 1.32 2.65", "Si 2.94 0.14 0.45", "Si -0.16 1.37 -2.69", "Si -1.40 -2.19 -1.74", "Si 2.33 -2.21 0.43", "Si -3.14 0.93 -0.06", "Si -1.42 -2.22 2.13", "Si 2.19 1.09 2.46", "Si -0.48 3.41 1.55"]}, "in_the_perfect_crystal": {"nearest_atoms": "10 Si at 2.48–2.77 Å", "host_atoms_that_moved_over_0.3_bonds": 0, "Lowdin_charge_e": 0.24, "moment_added_to_the_cell_muB": 0.0, "charge_correction_eV": 0.07, "atoms": ["Al 0.00 0.00 0.00", "Si 1.17 -0.83 2.02", "Si 1.17 -0.83 -2.02", "Si -2.34 -0.83 0.00", "Si 0.00 2.48 0.00", "Si -2.25 1.59 0.00", "Si 1.13 1.59 1.95", "Si -1.13 -1.60 1.95", "Si -1.13 -1.60 -1.95", "Si 1.13 1.59 -1.95", "Si 2.26 -1.60 0.00"]}}, "notes_on_the_results": {"doubts": ["In r²SCAN the clean cell would itself take up charge at that Fermi level, so the neutral line isn't the true reference there."]}, "run_times": ["r²SCAN relaxation of the host alone in the dipole's cell, with a search for lower electronic states, in our DFT code (576 atoms): 521 s on 32 vCPUs (Intel Xeon).", "a search of a defect's sites and shapes, with the learned potential PET-MAD, 2 runs (576 atoms): 338 to 395 s each on 16 vCPUs (AMD EPYC).", "r²SCAN relaxation of the defect in the dipole's cell, with a search for lower electronic states, in our DFT code, 12 runs (577 atoms): 28 to 102 s each on one H100.", "relaxations with a learned potential, and not DFT, 13 runs (577 atoms): 7 to 22 s each on one shared H100.", "HSE06 single point of the defect in the dipole's cell, with a search for lower electronic states, in our DFT code, 2 runs (577 atoms): 48 to 52 s each on one H100.", "HSE06 single point of the host alone in the dipole's cell, with a search for lower electronic states, in our DFT code (576 atoms): 46 s on one H200.", "r²SCAN relaxation of carriers that the clean core traps, in the dipole's cell, with a search for lower electronic states, in our DFT code, 2 runs (576 atoms): 480 to 506 s each on 32 vCPUs (AMD EPYC).", "dielectric-dependent r²SCAN hybrid single point of the defect in the dipole's cell, with a search for lower electronic states, in our DFT code (577 atoms): 61 s on one H100.", "dielectric-dependent r²SCAN hybrid single point of the host alone in the dipole's cell, with a search for lower electronic states, in our DFT code (576 atoms): 60 s on one H200.", "r²SCAN relaxation of the host alone in the perfect supercell, with a search for lower electronic states, in our DFT code (576 atoms): 321 s on 32 vCPUs (AMD EPYC).", "r²SCAN relaxation of the defect in the perfect supercell, with a search for lower electronic states, in our DFT code, 13 runs (577 atoms): 308 to 3,006 s each on 32 vCPUs (AMD EPYC).", "HSE06 single point of the defect in the perfect supercell, with a search for lower electronic states, in our DFT code, 3 runs (577 atoms): 42 to 51 s each on one H200.", "HSE06 single point of the host alone in the perfect supercell, with a search for lower electronic states, in our DFT code (576 atoms): 47 s on one H100.", "dielectric-dependent r²SCAN hybrid single point of the defect in the perfect supercell, with a search for lower electronic states, in our DFT code (577 atoms): 55 s on one H200.", "dielectric-dependent r²SCAN hybrid single point of the host alone in the perfect supercell, with a search for lower electronic states, in our DFT code (576 atoms): 56 s on one H200."]}